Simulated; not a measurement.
{"property": "formation energy and charge levels of a defect in a 2D semiconductor or insulator", "host": "monolayer h-BN (honeycomb)", "formula": "BN", "defect": "Si on a site of B beside O on a site of N", "symbol": "Si_B–O_N", "series": ["Atoms on a site of B, beside O on a site of N, in monolayer h-BN, with what is put in changing", "Monolayers with Si on the site of a cation beside O on the site of an anion, with the host changing"], "method": "Plane-wave PAW DFT in our DFT code, on a free-standing monolayer that repeats only in its plane, with no symmetry and no vibrations. r²SCAN+rVV10 made 79 rough relaxations in a cell of 50 sites at one k-point, from different sites, remade bonds, random moves and net spins, and from the lowest neutral shapes among 120 relaxations in a learned potential. The search had no starts from the learned potential PET-MAD. In 3,051 other cases its starts gave a neutral form over 0.1 eV (4% of a typical gap) below the other first starts' in 1.0%, and such a form of another defect in 2.4%. That test covered only neutral states. r²SCAN+rVV10 relaxed the lowest few at each charge in the main cell of 162 sites at Γ, and HSE06, which has no dispersion here, relaxed the lowest few of those, and each charge's shape at the next. r²SCAN+rVV10 also tried HSE06's lowest. rev-vdW-DF2 relaxed only r²SCAN+rVV10's lowest, or failing that HSE06's. Each of these three functionals has its own lattice, which is held. Forces were brought under 0.025 eV/Å. The charges from −2 to +2 were tried. The screened hybrid is a single point on HSE06's structure. It is r²SCAN with a share of exact exchange that follows the sheet's calculated screening, from 18% at short range to 100% at long range. Spin–orbit coupling is only in the values that name it, which are single points with any moment along the normal. Each listed charge's lowest state in the main cell was tested by our DFT code's search for lower electronic states. A charged cell is corrected to a lone defect by our own form of the dielectric-slab correction (after Komsa and others, Phys. Rev. X 4, 031044), with r²SCAN+rVV10's static polarisabilities and the far atoms' potentials.", "lab_check_and_known_error": "This kind missed its lab check for levels, sites and ionisation energies, and passed it for the type of doping. The levels were measured by tunnelling in Mo and W dichalcogenides on substrates, while these sheets are free, and are themselves uncertain by 0.1 to 0.35 eV. With spin–orbit shifts added, HSE06's one-electron levels missed 21 measured depths by 0.30 eV on average (14% of the gap, against a mark of 10%), mostly by being shallower, and ordered 87% of clearly different pairs rightly. Its charge transition levels missed 12 by 0.29 eV (15%), the screened hybrid's by 0.27 (14%), and both ordered only 55% rightly. HSE06 had the measured type of doping in 24 of 26 cases, and the site, shape or spin in 10 of 14, some of them measured on thicker crystals, and two hosts' ionisation energies missed by 3% on average. Before doubtful measurements were set aside those were 25 of 29, 10 of 15 and, for three hosts, 6%. No formation energy was checked against a measurement. In r²SCAN+rVV10, and mostly in Mo and W dichalcogenides, a cell about twice as large moved formation energies and levels by 0.02 eV on average (under 1% of the mean energy or gap), though a shallow carrier's can move by 0.2. In that functional VASP repeated 49 formation energies to 0.02 eV on average (0.7% of their mean size), and 99 levels to under 0.01 eV (0.3% of the gap). In 59 cases from across this kind, a search with three times the starts found an HSE06 state that was over 0.1 eV lower (4% of a typical gap) at 10 of 195 charges, by up to 0.85 eV, though at none in a Mo or W dichalcogenide.", "definitions": "A defect counts as named while its guests stay near their sites and no other atom leaves its own by most of a bond. Other defects of the same atoms, such as swaps, weren't searched in full. Charge transition levels are thermodynamic, between the lowest shapes and spins found at each charge, and include the weakly screened energy of charging a sheet in vacuum. Of the band gaps, only the screened hybrid's and G₀W₀'s have that energy too, so a level just beyond another method's edge (a negative depth) can be inside a free sheet's gap. The screened hybrid's depths can be a few tenths of an eV too large, as its gap is mostly wider than G₀W₀'s and lacks spin–orbit coupling. A substrate or a dielectric would narrow the gap, and make donors and acceptors shallower. A carrier spreads over the cell if its mean weight on the outer half of the atoms is over 60% of that on all. A charge that is only such a carrier isn't counted, and a method that doesn't hold a charge has no value for its levels. A defect that is positive at mid-gap acts as a donor, and one that is negative as an acceptor, while a neutral one may still be a deep trap. There two charges are given where a level lies within 0.1 eV, and a neutral defect's spread carrier counts as given up. The screening length is 2π times the in-plane polarisability. One-electron levels are Kohn–Sham eigenvalues above that method's valence band, aligned by the far atoms with no charge correction. They're among the ten bands on either side of the last filled one, less those that spread over the cell. Without spin or spin–orbit coupling each holds two electrons. HSE06's solid reservoirs have r²SCAN+rVV10's cells, which are scaled to its own minimum unless they hold layers, chains or molecules. In a limit that is rich in one of the host's elements, the monolayer sets the other's, and no further compound is considered. A method in which the monolayer is unstable against its elements has no such limits. Heights count from the bent sheet, and nearest atoms are in Å from the defect's middle, with z along the normal. Moments are Hirshfeld's. A small v is a vacancy.", "notes": ["The bottom of this sheet's conduction band is a weakly bound state near the vacuum level, so depths from it are less sure.", "Si_B–O_N(+1) bends or strains the whole cell, so its energy depends on the cell's size.", "Si_B–O_N(-1) bends or strains the whole cell, so its energy depends on the cell's size.", "In HSE06 the level to the charge +2 lies well inside the valence band, and isn't listed.", "At the charge -2, HSE06 didn't hold a further electron at the defect."], "host_values": {"lattice_constants_Å": {"HSE06": [2.495], "r²SCAN+rVV10": [2.499], "rev-vdW-DF2": [2.509]}, "bonds_in_HSE06_Å": {"B–N": [1.44]}, "band_gap_eV": {"HSE06": 5.67, "screened hybrid": 7.72, "r²SCAN+rVV10": 5.21, "rev-vdW-DF2": 4.36, "r²SCAN+rVV10 with spin–orbit coupling": 5.21, "G₀W₀ from r²SCAN, on HSE06's structure": 7.34}, "valence_band_from_the_vacuum_eV": {"HSE06": -6.57, "screened hybrid": -7.85, "r²SCAN+rVV10": -6.04, "rev-vdW-DF2": -5.97, "r²SCAN+rVV10 with spin–orbit coupling": -6.04}, "static_screening_length_in_r²SCAN+rVV10_Å": 8.6, "formation_energy_eV_per_formula_unit": {"HSE06": -2.67, "r²SCAN+rVV10": -2.69, "rev-vdW-DF2": -2.55}}, "formation_energy_when_neutral_eV": {"from diamond-structure Si, O₂ gas, α-B and N₂ gas": {"HSE06": 1.56, "r²SCAN+rVV10": 1.49, "rev-vdW-DF2": 1.29}, "on the two limits": "They are lower bounds, since a guest's own compounds with the host's elements may form first, which can raise them by several eV.", "B-rich, with Si from diamond-structure Si and O from O₂ gas": {"HSE06": -1.11, "r²SCAN+rVV10": -1.2, "rev-vdW-DF2": -1.26}, "N-rich, with Si from diamond-structure Si and O from O₂ gas": {"HSE06": -1.11, "r²SCAN+rVV10": -1.2, "rev-vdW-DF2": -1.26}}, "energy_to_part_it_into_its_two_neutral_defects_eV": {"HSE06": 3.08, "r²SCAN+rVV10": 2.84, "rev-vdW-DF2": 3.07}, "charge_with_the_Fermi_level_at_mid_gap": {"HSE06": "0", "screened hybrid": "0", "r²SCAN+rVV10": "0", "rev-vdW-DF2": "0"}, "charges_stable_within_the_gap": {"HSE06": [1, 0], "screened hybrid": [1, 0, -1]}, "charge_transition_levels": [{"transition": "(+1/0)", "from_the_vacuum_eV": {"HSE06": -5.32, "screened hybrid": -5.26, "r²SCAN+rVV10": -5.21, "rev-vdW-DF2": -5.61, "r²SCAN+rVV10 with spin–orbit coupling": -5.21}, "above_the_valence_band_eV": {"HSE06": 1.25, "screened hybrid": 2.59, "r²SCAN+rVV10": 0.83, "rev-vdW-DF2": 0.36, "r²SCAN+rVV10 with spin–orbit coupling": 0.83}, "below_the_conduction_band_eV": {"HSE06": 4.42, "screened hybrid": 5.13, "r²SCAN+rVV10": 4.37, "rev-vdW-DF2": 4.0, "r²SCAN+rVV10 with spin–orbit coupling": 4.38}}, {"transition": "(0/-1)", "from_the_vacuum_eV": {"HSE06": -0.31, "screened hybrid": -0.28, "r²SCAN+rVV10": -0.44, "rev-vdW-DF2": -0.63, "r²SCAN+rVV10 with spin–orbit coupling": -0.44}, "above_the_valence_band_eV": {"HSE06": 6.26, "screened hybrid": 7.57, "r²SCAN+rVV10": 5.6, "rev-vdW-DF2": 5.34, "r²SCAN+rVV10 with spin–orbit coupling": 5.6}, "below_the_conduction_band_eV": {"HSE06": -0.59, "screened hybrid": 0.15, "r²SCAN+rVV10": -0.4, "rev-vdW-DF2": -0.98, "r²SCAN+rVV10 with spin–orbit coupling": -0.4}}], "agreement_of_the_methods": "HSE06, r²SCAN+rVV10 and rev-vdW-DF2 agree on the sign of the formation energy from the elements, and span 0.27 eV, or 17% of the largest. HSE06, screened hybrid, r²SCAN+rVV10 and rev-vdW-DF2 agree on its charge at mid-gap. From the vacuum, the 4 functionals' (+1/0) levels span 0.40 eV, or 7% of HSE06's gap. From the vacuum, the 4 functionals' (0/-1) levels span 0.35 eV, or 6% of HSE06's gap.", "states": [{"charge": 1, "method": "HSE06", "net_spin_μB": 1, "structure": "One Si lies 0.83 Å along the normal from a site of B, with 2 N at 1.68 Å and 1 O at 1.76 Å. One O lies 0.17 Å along the normal and 0.12 Å sideways from a site of N, with 2 B at 1.47 Å and 1 Si at 1.76 Å. The two sites are 1.44 Å apart. The sheet bends by 0.6 Å across the cell. The Si and the O are 1.75 Å apart.", "largest_moments_μB": ["Si 0.68", "N 0.08", "N 0.08", "O 0.06"], "Bader_charges_e": ["Si +2.40", "O -1.69"], "one_electron_levels_in_the_gap_eV": {"HSE06": ["5.04: up, empty, 57% on B, 22% on N, 16% on Si, 5% on O", "5.14: up, empty, 62% on B, 24% on N, 9% on Si, 5% on O", "5.51: up, empty, 55% on B, 28% on N, 11% on Si, 7% on O", "5.58: up, empty, 66% on B, 26% on N, 7% on Si", "5.64: up, empty, 51% on B, 41% on N, 5% on Si", "2.66: down, empty, 63% on Si, 20% on N, 9% on B, 7% on O", "5.16: down, empty, 68% on B, 22% on N, 6% on Si, 5% on O", "5.22: down, empty, 69% on B, 23% on N, 5% on O", "5.63: down, empty, 53% on B, 38% on N, 5% on Si"], "r²SCAN+rVV10 with spin–orbit coupling": ["2.08: empty", "4.29: empty", "4.38: empty", "4.42: empty", "4.47: empty", "4.79: empty", "4.84: empty", "4.94 (×2): empty", "5.09: empty", "5.14 (×3): empty", "5.19: empty"]}, "charge_correction_eV": 0.9, "nearest_atoms": ["Si 0.00 -0.52 -1.39", "O 0.00 1.04 -0.59", "B -1.30 1.71 -0.42", "B 1.30 1.71 -0.42", "N 1.36 -1.29 -0.77", "N -1.36 -1.29 -0.77", "N -1.25 3.10 -0.25", "N 1.25 3.10 -0.26", "N 2.49 0.92 -0.45", "N -2.48 0.92 -0.45", "B -2.55 -0.54 -0.51", "B 2.55 -0.54 -0.52", "B 1.28 -2.73 -0.56", "B -1.28 -2.73 -0.56", "B 0.00 3.83 -0.21", "N 0.00 -3.41 -0.55"]}, {"charge": 0, "method": "HSE06", "net_spin_μB": 0, "structure": "One Si lies 1.15 Å along the normal from a site of B, with 2 N at 1.77 Å and 1 O at 1.99 Å. One O lies 0.06 Å along the normal and 0.11 Å sideways from a site of N, with 2 B at 1.42 Å and 1 Si at 1.99 Å. The two sites are 1.44 Å apart. The sheet bends by 0.5 Å across the cell. The Si and the O are 1.99 Å apart.", "Bader_charges_e": ["Si +1.67", "O -1.67"], "one_electron_levels_in_the_gap_eV": {"HSE06": ["1.49: filled, 63% on Si, 24% on N, 8% on B, 6% on O"], "r²SCAN+rVV10 with spin–orbit coupling": ["1.42 (×2): filled", "5.04 (×2): empty", "5.17 (×2): empty"]}, "nearest_atoms": ["Si 0.00 -0.52 -1.60", "O 0.00 1.04 -0.36", "B -1.26 1.68 -0.26", "B 1.26 1.68 -0.26", "N 1.32 -1.28 -0.70", "N -1.32 -1.28 -0.70", "N -1.25 3.10 -0.11", "N 1.25 3.10 -0.11", "N 2.47 0.92 -0.32", "N -2.47 0.92 -0.33", "B 2.50 -0.54 -0.41", "B -2.50 -0.54 -0.41", "B 1.27 -2.69 -0.46", "B -1.27 -2.69 -0.46", "B 0.00 3.82 -0.08", "N 0.00 -3.41 -0.46"], "next_states_found": [{"higher_by_eV": {"HSE06": 0.66}, "net_spin_μB": 0, "structure": "One Si lies 0.13 Å along the normal and 0.45 Å sideways from a site of B, with 1 O at 1.68 Å, 2 N at 1.72 and 1.75 Å and 1 B at 2.08 Å. One O lies 1.27 Å along the normal and 0.47 Å sideways from a site of N, with 1 B at 1.39 Å and 1 Si at 1.68 Å. From it, that site's other neighbours are 1 B at 2.57 Å. The two sites are 1.44 Å apart. The sheet bends by 0.6 Å across the cell. The Si and the O are 1.67 Å apart."}]}, {"charge": -1, "method": "HSE06", "net_spin_μB": 1, "structure": "One Si lies 0.25 Å along the normal and 0.54 Å sideways from a site of B, with 1 O at 1.73 Å, 2 N at 1.77 and 1.81 Å and 2 B at 1.97 and 2.30 Å. One O lies 1.38 Å along the normal and 0.60 Å sideways from a site of N, with 1 B at 1.37 Å and 1 Si at 1.73 Å. From it, that site's other neighbours are 1 B at 2.66 Å. The two sites are 1.44 Å apart. The sheet bends by 0.9 Å across the cell. The Si and the O are 1.72 Å apart.", "largest_moments_μB": ["Si 0.28", "B 0.24", "B 0.08"], "Bader_charges_e": ["Si +2.66", "O -1.70"], "one_electron_levels_in_the_gap_eV": {"HSE06": ["0.20: up, filled, 73% on N, 13% on O, 11% on B", "0.42: up, filled, 84% on N, 13% on B", "0.89: up, filled, 33% on B, 25% on N, 25% on O, 17% on Si", "4.66: up, filled, 52% on B, 23% on Si, 20% on N, 5% on O", "0.23: down, filled, 74% on N, 12% on O, 11% on B", "0.42: down, filled, 84% on N, 14% on B", "1.11: down, filled, 36% on B, 23% on O, 22% on N, 19% on Si"], "r²SCAN+rVV10 with spin–orbit coupling": ["0.02: filled", "0.29 (×2): filled", "0.44 (×2): filled", "0.97: filled", "1.18: filled", "4.29: filled"]}, "charge_correction_eV": 0.94, "nearest_atoms": ["Si 0.26 -0.60 0.64", "O -0.43 0.30 1.93", "B -1.27 1.03 1.13", "B 1.44 0.89 0.13", "N -1.12 -1.77 0.47", "N 1.53 -1.82 0.42", "N -2.46 0.31 0.66", "N 1.38 2.37 0.24", "B -1.07 -3.20 0.37", "B 1.45 -3.24 0.32", "N -1.12 2.45 0.78", "N 2.72 0.27 -0.16", "B 2.74 -1.15 0.04", "B -2.39 -1.11 0.49", "N 0.18 -3.96 0.35", "B 0.15 3.10 0.51"]}], "lowest_neutral_shapes_of_the_search": [{"method": "r²SCAN+rVV10, roughly, in the small cell", "above_the_lowest_eV": 0.0, "net_spin_μB": 0, "structure": "One Si lies 1.14 Å along the normal from a site of B, with 2 N at 1.78 Å and 1 O at 1.99 Å. One O lies 0.10 Å sideways from a site of N, with 2 B at 1.42 Å and 1 Si at 1.99 Å. The two sites are 1.45 Å apart. The sheet bends by 0.4 Å across the cell. The Si and the O are 1.99 Å apart."}, {"method": "r²SCAN+rVV10, roughly, in the small cell", "above_the_lowest_eV": 0.69, "net_spin_μB": 0, "structure": "One Si lies 0.08 Å along the normal and 0.45 Å sideways from a site of B, with 1 O at 1.68 Å, 2 N at 1.71 and 1.75 Å and 1 B at 2.09 Å. One O lies 1.24 Å along the normal and 0.45 Å sideways from a site of N, with 1 B at 1.39 Å and 1 Si at 1.68 Å. From it, that site's other neighbours are 1 B at 2.55 Å. The two sites are 1.45 Å apart. The sheet bends by 0.5 Å across the cell. The Si and the O are 1.68 Å apart."}], "run_times": ["r²SCAN+rVV10 single point in our DFT code (50 atoms): 9 s on 4 vCPUs (AMD EPYC).", "r²SCAN+rVV10 rough relaxations of the search, up to eight in turn, in our DFT code, 16 runs (50 atoms): 35 to 3,917 s each on 4 vCPUs (AMD EPYC 9755).", "relaxations with a learned potential, and not DFT (50 atoms): 3 s on one shared H100.", "r²SCAN+rVV10 single point in our DFT code, 6 runs (162 atoms): 28 to 155 s each on 16 vCPUs (AMD EPYC, AMD EPYC 9755).", "r²SCAN+rVV10 relaxation in our DFT code, 6 runs (162 atoms): 273 to 1,154 s each on 16 vCPUs (AMD EPYC 9755).", "HSE06 single point in our DFT code (162 atoms): 16 s on one H200.", "HSE06 relaxation in our DFT code, 9 runs (162 atoms): 15 to 48 s each on one H100.", "HSE06 search for a lower electronic state in our DFT code, 4 runs (162 atoms): 33 to 38 s each on one H100.", "r²SCAN+rVV10 search for a lower electronic state in our DFT code, 4 runs (162 atoms): 181 to 309 s each on 16 vCPUs (AMD EPYC 9755, Intel Xeon 6975P-C).", "screened hybrid single point in our DFT code (162 atoms): 33 s on one H200.", "screened hybrid single point with a search for a lower electronic state in our DFT code, 4 runs (162 atoms): 33 to 86 s each on one H100.", "rev-vdW-DF2 single point in our DFT code (162 atoms): 27 s on 16 vCPUs (AMD EPYC).", "rev-vdW-DF2 relaxation with a search for a lower electronic state in our DFT code, 4 runs (162 atoms): 165 to 586 s each on 16 vCPUs (AMD EPYC 9755, Intel Xeon 6975P-C).", "r²SCAN+rVV10 spin–orbit single point in our DFT code (162 atoms): 14 s on one H200.", "r²SCAN+rVV10 spin–orbit single point with a search for a lower electronic state in our DFT code, 4 runs (162 atoms): 13 to 30 s each on one H100."]}